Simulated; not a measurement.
{"formula": "Y9Al5S21", "space_group": "R3", "property": "refractive index and optical absorption", "method": {"name": "r²SCAN by independent particles, moved to HSE06's gap, without excitons, local fields, phonons or spin–orbit coupling", "program": "dft", "known_error": "In our tests on 54 crystals with direct gaps over 1.2 eV, it missed the refractive index measured below the gap by 3% on average, while Abbe numbers were about a quarter too high, and absorption near the edge was often only half the measured."}, "notes": ["The onsets share the error of HSE06's gap. In our tests on 150 semiconductors to which it gave 1 to 4 eV, HSE06 missed the measured gap by 0.3 eV on average, and was up to about 1 eV too narrow in ionic ones.", "The remaining notes are on the crystal's structure and ground state.", "The gap in r²SCAN is typically 20 to 30% too narrow, by our tests."], "structure": {"cell": {"a": 16.695, "c": 18.307}, "sites": [["Y", "9b", 0.0202, 0.8254, 0], ["Y", "9b", 0.0244, 0.8196, 0.3226], ["Y", "9b", 0.0294, 0.826, 0.6604], ["Y", "9b", 0.1531, 0.4622, 0.4886], ["Y", "9b", 0.1565, 0.466, 0.8291], ["Y", "9b", 0.1611, 0.4689, 0.1654], ["Al", "3a", 0, 0, 0.212], ["Al", "3a", 0, 0, 0.3939], ["Al", "3a", 0, 0, 0.7108], ["Al", "3a", 0, 0, 0.8933], ["Al", "9b", 0.0014, 0.3383, 0.6864], ["Al", "9b", 0.0043, 0.6682, 0.5197], ["S", "9b", 0.0002, 0.3347, 0.8982], ["S", "9b", 0.001, 0.6689, 0.7315], ["S", "9b", 0.0103, 0.4598, 0.4033], ["S", "9b", 0.0105, 0.886, 0.4574], ["S", "9b", 0.0112, 0.8921, 0.7965], ["S", "9b", 0.0129, 0.8847, 0.1438], ["S", "9b", 0.0184, 0.4659, 0.74], ["S", "9b", 0.0238, 0.4625, 0.0708], ["S", "9b", 0.119, 0.0113, 0.2976], ["S", "9b", 0.1235, 0.0086, 0.9571], ["S", "9b", 0.1252, 0.7824, 0.9066], ["S", "9b", 0.1293, 0.0151, 0.6427], ["S", "9b", 0.1292, 0.7723, 0.2376], ["S", "9b", 0.1331, 0.7816, 0.5699]], "relaxed_in": "r²SCAN", "starting_structure": "a calculated one from the Materials Project"}, "values": {"refractive_index_at_long_wavelengths": 2.46, "electronic_permittivity": 6.07, "refractive_index_at_589_nm": 2.59, "refractive_index_at_589_nm_by_polarisation": {"across c": 2.59, "along c": 2.58}, "birefringence_at_long_wavelengths": 0.011, "birefringence_at_589_nm": 0.012, "abbe_number": 16, "onset_of_direct_absorption_at_1_per_μm_eV": 3.77, "onset_above_band_gap_eV": 0.41, "onset_of_direct_absorption_at_10_per_μm_eV": 4.06, "direct_absorption_at_589_nm_per_μm": 0, "efficiency_of_an_ideal_solar_cell_0.5_μm_thick_by_direct_absorption_percent": 0.5}, "ground_state": {"method": "r²SCAN", "program": "dft", "energy_above_hull_meV_per_atom": 7, "magnetic_order": "none"}, "notes_on_the_results": {"notes": ["Every transition is moved up by 0.55 eV, which makes the least direct gap 3.47 eV, as in HSE06. The band gap in HSE06 is 3.36 eV, and without phonons nothing is absorbed between the two. The calculated cell is nearly 3 copies of a smaller one, whose bands it folds together, so the least direct gap here may be an indirect gap of that smaller cell.", "The transition across r²SCAN's least direct gap, at Γ in this cell's folded zone, is forbidden or nearly so: its Kane energy 2|p|²/m is under 0.01 eV. The first transition at that point whose mean Kane energy is 1 eV or more lies 0.77 eV higher.", "The polarisations' onsets lie close together: their spread, from where one reaches 1 per μm to where all do, is 0.04 eV.", "Up to 10 eV, the mean ε₂, smoothed by 0.1 eV, has a peak of 9.8 at 6.6 eV."]}, "run_times": {"this_property": ["HSE06 single point with band energies (70 atoms, 4 k-points, bands at 4 k-points): 4.9 min on 32 vCPUs (Intel Xeon).", "r²SCAN single point with independent-particle optics (70 atoms, 3×3×3 k-mesh, 607 bands, k·p interpolation between the k-points): 3.6 min on 16 vCPUs (Intel Xeon).", "r²SCAN single point with independent-particle optics (70 atoms, 3×3×3 k-mesh, 1 k-point for the optics, 218 empty bands): 2.6 min on 16 vCPUs (Intel Xeon).", "Together these used 4.2 vCPU-hours."]}}